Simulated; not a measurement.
{"material": "amorphous SiO₂/largely crystalline HfO₂ with an oxide layer of W", "family": "dipole layers between amorphous silica and largely crystalline hafnia", "design": {"dopant": "W", "codopant": null, "share": 50}, "added_cations_1e14_per_cm2": {"W": 7.26}, "method": "Learned potentials made this structure. NEP89 quenched the two films, and PET-MAD relaxed them, and then, with every mass set to 25 u, melted the middle of the stack at 5000 K, held it at 3200 K for 4.5 ps, cooled it to 1400 K in 9 ps and then to 100 K, and relaxed it. r²SCAN at 500 eV (PAW, Γ point, dipole correction) then relaxed it for up to 12 steps, towards 0.12 eV/Å. Atoms tagged 0 stayed where the potentials put them, and those tagged 2 moved as one body. The undoped stacks' and crystalline oxides' values were calculated beforehand in the DFT code, with the same PAW files. A threshold shift is the vacuum step of a blank, which is the same stack with a layer of HfO₂, less this stack's.", "check_against_measurements": "This method missed its check: for six elements, differences between mean shifts were 0.32 V off, where 0.25 was allowed and predicting no change gives 0.44. That supports a large change's direction, and not its size. The other quantities are unchecked. No measured shift was compared for W.", "limits": "There is no silicon channel, gate metal or fixed charge, and the layer was put at the interface by hand. The potentials have no explicit long-range electrostatics. PET-MAD's energies favour large dipoles more than r²SCAN's do, so it probably exaggerates differences between layers. The slab's free faces can set its gap. The melt's height is fixed by an assumed volume for each oxide, which the added thickness mostly repeats.", "note": "This is one small glass. Its step scatters from glass to glass by 0.6 to 1.2 V, depending on the layer, so only the mean of many is a prediction. A state's shares are as the DFT code divides it among the atoms, and another division would give other shares.", "zero_of_the_shifts": "The blank only adds HfO₂ to HfO₂, which should shift nothing, yet its vacuum step lies 0.26 ± 0.05 V from that of the stack with no layer, for an unknown cause. So the zero of these shifts is unsure by about that much, and those from the blank were mostly more negative than the measured ones. This layer's mean shift is negative from the blank and positive from the stack with no layer, so the calculation doesn't show which way it moves a threshold.", "threshold_shift_of_all_cells_V": {"mean": -0.239, "standard_error": 0.08, "cells": 127, "mean_from_the_stack_with_no_layer": 0.022}, "r2SCAN": {"vacuum_step_hafnia_less_silica_eV": -1.951, "slab_gap_eV": 0.462, "highest_filled_state_shares": {"Si": 0.07, "O": 0.93, "Hf": 0.0, "W": 0.0}, "lowest_empty_state_shares": {"Si": 0.0, "O": 0.39, "Hf": 0.03, "W": 0.58}, "threshold_shift_V": 0.578, "largest_force_left_eV_per_angstrom": 0.162, "dopants": {"W": {"effective_coordination_number": 4.41, "oxygen_bond_angstrom": 1.824, "share_of_its_oxygens_on_Si": 0.15, "share_of_its_oxygens_on_Hf": 0.5}}, "Si_O_Si_bridges": 45, "oxygens_on_one_Si": 6, "O_O_bonds": 0}, "structure_from_the_learned_potentials": {"cell_angstrom": [10.5, 10.5, 31.0], "elements": "Si Si Si O Si O Si O O O O Si Si Si Si O O Si O Si Si O O Si O Si O O Si O O Si O Si O Si Si O Si Si Si O O O O O O O O Si O O O O Si O O O O O O O O O O O O O O O O O O Hf Hf O O O O O O O O O Hf O O O O O O O O Hf O O O Hf O Hf O O Hf O Hf Hf Hf O O O Hf O O Hf Hf O O Hf O O Hf Hf O O O Hf Hf O O Hf Hf O Hf O O O O Hf Hf O O Hf O O O O O O O W O O W O O O W W O O W O O O O O O O W O O W O O O W", "tags": "10111100011101110101110110100110100001000111000001010100100100000101011121111211211122212221211122121122112222222211222211212111121121211212122111111111111111111111111111111111", "positions_angstrom": [[2.966, 7.779, 11.247], [4.583, 10.281, 6.387], [6.166, 5.057, 12.39], [0.559, 0.688, 11.083], [8.494, 8.796, 11.976], [8.366, 3.702, 10.309], [7.96, 3.932, 8.773], [3.571, 0.845, 5.63], [2.392, 4.998, 7.892], [5.795, 5.265, 13.978], [5.759, 6.999, 9.819], [5.832, 7.904, 11.097], [2.43, 1.911, 6.146], [2.862, 2.045, 12.959], [5.169, 2.645, 10.846], [2.964, 0.648, 10.054], [4.439, 0.126, 7.99], [0.006, 3.445, 12.964], [9.932, 1.533, 7.646], [8.843, 4.882, 11.269], [9.526, 0.952, 11.51], [6.02, 6.724, 12.211], [4.771, 2.489, 9.168], [2.005, 0.05, 11.183], [3.84, 2.619, 11.843], [3.667, 1.329, 8.792], [3.009, 6.627, 10.115], [2.744, 3.464, 5.718], [8.448, 7.494, 6.944], [7.073, 8.889, 11.18], [2.593, 0.464, 12.643], [3.612, 7.319, 6.674], [4.392, 8.544, 11.374], [7.721, 10.218, 6.206], [0.664, 5.128, 6.026], [2.115, 6.365, 8.723], [6.062, 6.389, 8.413], [9.504, 2.275, 12.452], [2.249, 4.91, 6.267], [8.604, 1.15, 8.499], [9.87, 1.815, 6.042], [6.289, 1.664, 11.281], [9.663, 8.319, 10.92], [8.691, 6.17, 10.298], [9.361, 3.34, 5.705], [0.924, 1.578, 5.577], [7.606, 2.42, 8.315], [9.434, 7.773, 8.222], [8.337, 8.736, 5.904], [9.771, 7.231, 9.7], [4.711, 6.505, 7.553], [5.518, 4.282, 11.178], [7.852, 10.403, 7.818], [8.934, 10.261, 12.447], [9.651, 4.77, 6.448], [9.295, 4.494, 8.021], [0.66, 6.458, 9.445], [6.132, 10.405, 5.861], [3.072, 6.178, 5.618], [7.784, 4.932, 12.494], [4.128, 8.732, 6.088], [7.008, 7.414, 7.638], [8.808, 6.131, 6.114], [6.715, 4.896, 8.402], [2.352, 7.602, 7.684], [8.165, 7.831, 13.3], [8.712, 0.802, 5.462], [1.891, 8.94, 10.994], [2.51, 1.845, 7.774], [8.829, 0.903, 10.063], [5.541, 8.18, 14.508], [10.306, 4.693, 11.908], [8.757, 1.656, 25.464], [3.048, 6.878, 21.444], [8.798, 10.325, 21.319], [4.662, 8.579, 21.804], [4.659, 1.752, 21.867], [8.727, 3.406, 23.51], [2.026, 5.081, 21.624], [0.834, 5.234, 17.776], [1.073, 8.642, 25.537], [2.22, 8.841, 21.36], [5.014, 0.004, 20.058], [1.316, 6.886, 20.167], [4.882, 5.144, 23.994], [8.761, 8.648, 25.473], [8.724, 10.395, 23.518], [10.177, 4.075, 14.419], [6.002, 3.397, 23.697], [3.512, 1.648, 25.476], [8.73, 6.906, 23.508], [7.515, 1.466, 21.348], [0.757, 6.9, 23.708], [3.189, 3.409, 21.38], [0.782, 6.448, 15.192], [9.746, 5.135, 21.762], [3.513, 8.639, 25.464], [7.471, 6.897, 25.09], [2.216, 1.539, 21.146], [10.137, 5.152, 23.995], [9.088, 4.757, 16.686], [6.852, 6.308, 20.949], [7.466, 3.402, 25.09], [3.478, 6.877, 23.516], [8.777, 7.06, 21.235], [3.481, 10.444, 21.402], [10.137, 8.647, 24.007], [3.472, 10.401, 23.519], [3.473, 3.388, 23.51], [3.511, 5.135, 25.47], [10.138, 1.649, 24.002], [1.07, 1.65, 25.532], [1.068, 5.15, 25.528], [7.469, 10.399, 25.098], [5.994, 8.676, 20.134], [9.146, 5.876, 19.437], [0.75, 3.399, 23.711], [2.222, 10.395, 25.107], [6.322, 8.645, 25.522], [0.751, 10.397, 23.724], [8.755, 3.206, 21.435], [7.978, 6.159, 17.804], [6.316, 5.148, 25.519], [2.395, 10.305, 19.121], [8.758, 5.156, 25.461], [0.578, 5.023, 19.941], [5.981, 1.86, 20.157], [3.266, 0.344, 16.557], [1.681, 3.702, 15.872], [2.221, 6.891, 25.101], [0.843, 8.849, 19.841], [4.631, 3.52, 19.908], [4.881, 1.649, 24.0], [10.457, 0.159, 20.169], [6.319, 1.654, 25.523], [9.886, 1.646, 21.992], [7.453, 8.689, 21.521], [4.889, 8.643, 23.997], [0.965, 1.782, 19.489], [5.996, 10.398, 23.713], [1.421, 1.83, 17.538], [2.221, 3.395, 25.099], [6.003, 6.894, 23.699], [6.934, 3.779, 20.697], [7.53, 10.167, 19.48], [2.874, 8.362, 15.703], [3.98, 3.009, 17.228], [5.745, 1.613, 15.411], [9.813, 10.329, 17.737], [1.819, 7.744, 14.407], [9.353, 8.412, 19.631], [9.95, 3.147, 19.782], [6.706, 6.986, 14.233], [3.276, 2.132, 14.53], [7.002, 7.779, 18.613], [4.571, 5.097, 21.877], [2.937, 9.349, 17.573], [2.784, 2.216, 16.343], [4.404, 8.688, 18.189], [1.97, 3.558, 19.678], [0.273, 4.865, 16.098], [7.266, 9.996, 16.75], [9.076, 7.765, 17.097], [6.509, 2.029, 18.225], [7.235, 6.522, 15.843], [4.433, 6.654, 19.928], [6.269, 5.191, 18.455], [10.038, 8.603, 21.911], [6.977, 1.358, 16.569], [1.488, 8.31, 17.905], [0.747, 8.99, 14.033], [8.493, 9.246, 17.99], [2.623, 7.226, 12.81], [1.52, 2.945, 12.88], [8.4, 2.114, 15.994], [5.654, 5.181, 20.146]]}, "structure_after_r2SCAN": {"cell_angstrom": [10.5, 10.5, 31.0], "elements": "Si Si Si O Si O Si O O O O Si Si Si Si O O Si O Si Si O O Si O Si O O Si O O Si O Si O Si Si O Si Si Si O O O O O O O O Si O O O O Si O O O O O O O O O O O O O O O O O O Hf Hf O O O O O O O O O Hf O O O O O O O O Hf O O O Hf O Hf O O Hf O Hf Hf Hf O O O Hf O O Hf Hf O O Hf O O Hf Hf O O O Hf Hf O O Hf Hf O Hf O O O O Hf Hf O O Hf O O O O O O O W O O W O O O W W O O W O O O O O O O W O O W O O O W", "tags": "10111100011101110101110110100110100001000111000001010100100100000101011121111211211122212221211122121122112222222211222211212111121121211212122111111111111111111111111111111111", "positions_angstrom": [[3.091, 7.718, 11.191], [4.583, 10.281, 6.387], [6.278, 4.986, 12.397], [0.596, 0.576, 11.124], [8.606, 8.764, 11.982], [8.404, 3.717, 10.303], [7.96, 3.932, 8.773], [3.571, 0.845, 5.63], [2.392, 4.998, 7.892], [6.03, 5.071, 14.017], [5.865, 6.896, 9.882], [5.937, 7.814, 11.157], [2.43, 1.911, 6.146], [3.045, 1.884, 12.873], [5.308, 2.569, 10.799], [2.947, 0.6, 10.016], [4.439, 0.126, 7.99], [0.216, 3.383, 12.874], [9.932, 1.533, 7.646], [8.972, 4.865, 11.243], [9.568, 0.918, 11.51], [6.088, 6.67, 12.326], [4.771, 2.489, 9.168], [2.043, -0.05, 11.151], [3.95, 2.51, 11.747], [3.667, 1.329, 8.792], [3.084, 6.579, 10.055], [2.744, 3.464, 5.718], [8.448, 7.494, 6.944], [7.165, 8.809, 11.232], [2.7, 0.317, 12.594], [3.612, 7.319, 6.674], [4.501, 8.501, 11.33], [7.721, 10.218, 6.206], [0.664, 5.128, 6.026], [2.115, 6.365, 8.723], [6.062, 6.389, 8.413], [9.634, 2.259, 12.432], [2.249, 4.91, 6.267], [8.604, 1.15, 8.499], [9.87, 1.815, 6.042], [6.452, 1.63, 11.19], [9.752, 8.372, 10.876], [8.774, 6.186, 10.334], [9.361, 3.34, 5.705], [0.924, 1.578, 5.577], [7.606, 2.42, 8.315], [9.434, 7.773, 8.222], [8.337, 8.736, 5.904], [9.811, 7.256, 9.692], [4.711, 6.505, 7.553], [5.616, 4.224, 11.199], [7.852, 10.403, 7.818], [8.974, 10.244, 12.474], [9.651, 4.77, 6.448], [9.295, 4.494, 8.021], [0.688, 6.468, 9.459], [6.132, 10.405, 5.861], [3.072, 6.178, 5.618], [7.928, 4.964, 12.494], [4.128, 8.732, 6.088], [7.008, 7.414, 7.638], [8.808, 6.131, 6.114], [6.715, 4.896, 8.402], [2.352, 7.602, 7.684], [8.416, 7.712, 13.249], [8.712, 0.802, 5.462], [1.973, 8.839, 10.972], [2.51, 1.845, 7.774], [8.906, 0.893, 10.048], [6.185, 7.772, 15.013], [10.462, 4.609, 11.802], [9.723, 1.213, 25.22], [3.915, 6.423, 21.243], [9.73, 9.903, 21.088], [5.625, 8.145, 21.513], [5.615, 1.305, 21.627], [9.693, 2.964, 23.266], [2.964, 4.637, 21.467], [1.676, 4.823, 17.61], [2.038, 8.199, 25.294], [3.158, 8.397, 21.16], [5.995, -0.396, 19.795], [2.137, 6.436, 20.064], [5.847, 4.701, 23.75], [9.726, 8.205, 25.23], [9.69, 9.952, 23.274], [10.531, 4.097, 14.317], [6.967, 2.955, 23.454], [4.477, 1.206, 25.232], [9.696, 6.463, 23.264], [8.458, 1.046, 21.067], [1.723, 6.458, 23.465], [4.113, 2.968, 21.174], [1.698, 5.964, 15.193], [10.656, 4.7, 21.546], [4.479, 8.196, 25.22], [8.437, 6.454, 24.846], [3.159, 1.087, 21.012], [11.103, 4.709, 23.751], [9.834, 4.102, 16.796], [7.692, 5.981, 20.615], [8.432, 2.959, 24.846], [4.444, 6.435, 23.272], [9.697, 6.612, 20.99], [4.454, 9.984, 21.136], [11.103, 8.204, 23.763], [4.438, 9.958, 23.275], [4.438, 2.946, 23.266], [4.477, 4.692, 25.226], [11.104, 1.207, 23.758], [2.036, 1.207, 25.288], [2.034, 4.707, 25.284], [8.434, 9.956, 24.854], [7.015, 8.309, 19.876], [9.978, 5.409, 19.245], [1.715, 2.957, 23.468], [3.188, 9.953, 24.864], [7.288, 8.202, 25.278], [1.716, 9.954, 23.48], [9.64, 2.802, 21.2], [8.776, 5.675, 17.611], [7.282, 4.706, 25.276], [3.368, 9.848, 18.979], [9.724, 4.713, 25.217], [1.458, 4.595, 19.692], [6.9, 1.481, 19.906], [4.26, 0.079, 16.5], [1.907, 2.94, 15.722], [3.186, 6.449, 24.857], [1.775, 8.385, 19.64], [5.518, 3.073, 19.66], [5.846, 1.206, 23.756], [11.338, -0.333, 19.896], [7.284, 1.212, 25.279], [10.867, 1.242, 21.706], [8.412, 8.28, 21.304], [5.855, 8.2, 23.754], [1.809, 1.371, 19.477], [6.962, 9.956, 23.47], [2.263, 1.334, 17.539], [3.187, 2.953, 24.855], [6.969, 6.451, 23.455], [7.828, 3.393, 20.475], [8.564, 9.698, 19.211], [3.46, 8.306, 15.477], [4.545, 2.882, 16.899], [6.666, 1.17, 15.174], [10.896, 9.658, 17.406], [2.254, 7.495, 14.411], [10.3, 7.889, 19.361], [10.814, 2.752, 19.562], [7.19, 6.639, 14.261], [3.703, 1.862, 14.372], [7.888, 7.368, 18.336], [5.534, 4.64, 21.658], [3.875, 8.956, 17.386], [3.466, 1.779, 16.22], [5.36, 8.278, 17.914], [2.855, 3.126, 19.532], [0.906, 4.369, 16.014], [8.265, 9.544, 16.513], [9.966, 7.182, 16.841], [7.423, 1.579, 17.975], [8.116, 5.937, 15.59], [5.159, 6.079, 19.646], [7.052, 4.736, 18.191], [10.972, 8.17, 21.655], [7.903, 0.892, 16.322], [2.543, 7.797, 17.797], [0.93, 8.53, 14.244], [9.487, 8.718, 17.712], [2.864, 7.08, 12.723], [1.704, 2.79, 12.873], [9.344, 1.627, 15.759], [6.493, 4.777, 19.9]]}, "run_times": ["melt and quench of 2 cells with the learned potential PET-MAD, 64 runs (176 atoms): 2,266 to 5,828 s each on 4 vCPUs (AMD EPYC, Intel Xeon).", "r²SCAN relaxation, 126 runs (176 atoms): 113 to 816 s each on 16 vCPUs (AMD EPYC, Intel Xeon).", "HSE06 single point, 4 runs (176 atoms): 574 to 992 s each on 16 vCPUs (AMD EPYC, Intel Xeon).", "r²SCAN relaxation (176 atoms): 554 s on 16 vCPUs (AMD EPYC)."]}